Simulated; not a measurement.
{"formula": "TiMn2", "space_group": "P6_3/mmc", "property": "phonon-limited electrical resistivity", "method": {"name": "An attempt at harmonic phonons and their coupling to the electrons by linear response in r²SCAN, without spin–orbit coupling, and then at the Boltzmann equation, whose result our own script scales to the converged plasma energy", "program": "dft", "known_error": "In our tests it gave 0.35 to 1.6 times the measured resistivities of 37 compounds, and typically 0.85 times."}, "notes": ["Spin fluctuations are left out, and if they are strong here they would add to the resistivity.", "The remaining notes are on the crystal's structure and ground state.", "r²SCAN can give a metal moments that are too large, or that the real one lacks, and can choose the wrong order."], "caution": "Some of these results are doubtful; see the notes after them.", "values": {"resistivity_300K_microohm_cm": null}, "structure": {"cell": {"a": 4.985, "c": 7.91}, "sites": [["Ti", "4f", "1/3", "2/3", 0.0695], ["Mn", "2a", 0, 0, 0], ["Mn", "6h", 0.8277, 0.6554, 0.25]], "relaxed_in": "r²SCAN", "starting_structure": "a measured one from the Crystallography Open Database"}, "ground_state": {"method": "r²SCAN", "program": "dft", "energy_above_hull_meV_per_atom": 0, "magnetic_order": "antiferromagnetic"}, "notes_on_the_results": {"notes": ["No value is given. The ground state has moments, which a run in PBEsol didn't keep, and this calculation is of the crystal without them.", "The run's numbers follow all the same. They may be far off.", "The DFT code relaxed the crystal again in r²SCAN, where its volume is 12.8% smaller and its cell's proportions change by 4%. Linear response gave its harmonic phonons and their coupling to the electrons, on a mesh that stands for a supercell 14 Å wide. The electrons' smearing of 0.4 eV, with which the phonons were calculated, can hide a weak charge-density wave. For the sums over the Fermi surface, the phonons and their coupling were interpolated onto a much denser mesh.", "By the Boltzmann equation, phonons give a perfect crystal 113 μΩ cm at 300 K, as the inverse of its mean conductivity. It is 125 in the plane of a and b, and 94.3 along c.", "Carriers, in r²SCAN: a plasma energy of 3.55 eV, 1.12 states per eV per atom at the Fermi level, and a root mean square speed of 0.23 × 10⁶ m/s. The plasma energy is a root mean square over directions. It is 3.36 in the plane of a and b, and 3.90 along c.", "Scattering: λ = 1.21, and λ_tr = 1.24 with each collision counted by how much it turns the current. Half of λ_tr comes from phonons under 19.8 meV. The lifetime, by Drude's formula, is 3.44 fs.", "In μΩ cm, the resistivity is 1207 λ_tr over the square of the plasma energy in eV, times 0.94 for how fully 300 K excites the phonons, and times 1.01 for the rest: the current favours the states that scatter least, and the bands change within kT of the Fermi level. With only the temperature and the phonons' excitation changed, as in Ziman's formula, it rises by 0.370% per K at 300 K, and falls to 16 μΩ cm at 77 K, where that formula errs high. Half of the resistivity at 77 K comes from phonons under 16.0 meV.", "The mean free path, weighted by the current, is 0.926 nm. That is so short that a real crystal's resistivity would begin to saturate, below this value. A square wire 8 nm wide along c, the best of three directions at right angles, would have 102 μΩ cm, if its walls scatter every electron diffusely. Wires in other directions may differ: in our two tests on cubic metals, they gave up to 7% more in NiAl, and about twice as much in ReO₃.", "By Drude's formula, the resistivity is scaled from the plasma energy on the Fermi surface's mesh to the converged one. The mean free path isn't scaled, and its change with the mesh isn't given. With an eighth of the points on the mesh for the Fermi surface, the resistivity comes out 3% lower, and changes by up to 5% along single directions, and the wire's differs by 1%. That is usually mostly the coarser mesh's own error, and no error bar. The full mesh's density of states is within 3% of the converged one. The phonons' own mesh wasn't refined. At q = (0.5, 0, 0) and q = (0.5, 0, 0.5) in the reciprocal axes of the cell that is given, where a distortion would double the primitive cell, the phonons are merely interpolated, so an instability there could be missed.", "The remaining notes are on the crystal's structure and ground state.", "Its volume ends 6% larger than in the measured structure from which it began, which is beyond the usual error.", "In its magnetic order, a distortion strains the crystal by up to 1.7% and shifts atoms by up to 0.09 Å, which is averaged out in the structure that is given."]}, "run_times": {"this_property": ["r²SCAN single point, 2 runs (12 atoms): 7 s (75 k-points) and 16 s (847 k-points) on 4 vCPUs (AMD EPYC).", "r²SCAN relaxation (12 atoms, 320 k-points, 6 steps): 10 s on 16 vCPUs (AMD EPYC).", "r²SCAN DFPT electron–phonon coupling with its ground state, Boltzmann resistivity and Eliashberg equations (12 atoms, 144 k-points, 18-point q-mesh, 3,888-point fine k- and q-mesh): 2.0 h on 60 vCPUs (AMD EPYC).", "Together these used 123 vCPU-hours."]}}